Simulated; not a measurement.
{"formula": "SrCo2Al3", "space_group": "Cmcm", "property": "orbital make-up of the electronic states", "method": {"name": "r²SCAN, with Löwdin's projections of the states", "program": "our DFT code", "known_error": "In our tests on 61 crystals, our DFT code and VASP agreed within 0.05 eV on a centre and 1 point on a share nine times in ten, but another choice of orbitals often changes a share by 10 to 60% of itself, and typically moves a centre by 0.1 eV, or by 0.3 for an early metal's d and 0.7 for a metal's p."}, "notes": ["Our DFT code projects the states on free atoms' orbitals, made orthogonal by Löwdin's method, and our own script averages over energy, so counts and shares are approximate.", "A shell's centre is the mean energy of the middle 80% of its filled states, over all its element's atoms, and its marks are the means around their 10% and 90% points. Its count includes its share of the bonds, so a formally empty shell has one too.", "Energies are from the Fermi level, and states are counted down to −12 eV, or −17 for Al 3p. A shell may have gaps between its marks, so its centre is a mean and needn't be a level. Weight in a distant band can pull a mark far out, and the centre too.", "Densities of states are of both spins, and are converged to about 5%, except beside narrow peaks and in dips. Those at the Fermi level are averaged over about 0.1 eV, so beside a steep edge they take in its tail.", "The rest of the states lies in shells that aren't named, such as most elements' outer s, or in no orbital, as between the atoms. Most metals' empty p shells aren't projected on, so their neighbours' counts and shares take in part of that weight.", "The empty d shell of Sr is projected on for the shares, and not for the counts.", "The d shell of Sr is wide enough to take in part of the neighbours' states, so its weight at the Fermi level can be too high.", "The remaining notes are on the crystal's structure and ground state.", "r²SCAN puts the magnetic metals Cr, Fe and Co too low in energy beside many of their compounds, so one that has been made can seem unstable, most of all where that element is among its competing phases.", "r²SCAN can give a metal moments that are too large, or that the real one lacks, and can choose the wrong order."], "caution": "The crystal's structure or ground state is in some doubt; see the notes after the results.", "values": {"filled_shells": {"Co 3d": {"electrons_per_atom": 7.9, "centre_eV": -2.22, "lower_mark_eV": -3.8, "upper_mark_eV": -0.8}, "Al 3p": {"electrons_per_atom": 2.5, "centre_eV": -2.96, "lower_mark_eV": -6.5, "upper_mark_eV": -0.7}}, "states_at_the_fermi_level_per_eV_per_atom": 0.55, "mean_states_per_eV_per_atom_in_ranges_from_the_fermi_level": {"−1.5 to 0 eV": 0.75, "−0.3 to 0 eV": 0.55, "0 to 0.3 eV": 0.48, "0 to 1.5 eV": 0.5}, "shares_at_the_fermi_level_percent": {"Co 3d": 49, "Al 3p": 28, "Sr 4d": 14, "the rest": 8}, "states_at_the_fermi_level_per_eV_per_atom_of_its_element": {"Sr 4d": 0.48, "Co 3d": 0.82, "Al 3p": 0.31}}, "structure": {"cell": {"a": 10.405, "b": 8.058, "c": 5.003}, "sites": [["Sr", "4c", 0, 0.1543, 0.25], ["Co", "8e", 0.2985, 0, 0], ["Al", "4c", 0, 0.5626, 0.25], ["Al", "8g", 0.2012, 0.7706, 0.25]], "relaxed_in": "r²SCAN", "starting_structure": "a calculated one from the Alexandria database"}, "ground_state": {"method": "r²SCAN", "program": "our DFT code", "energy_above_hull_meV_per_atom": 121, "magnetic_order": "antiferromagnetic"}, "notes_on_the_results": {"notes": ["Within 1.5 eV of the Fermi level the density of states, per eV and atom and averaged over about 0.1 eV, is highest (1.07) at −1.30 eV. Within 1.5 eV of the Fermi level it is lowest (0.24) at +1.35 eV.", "The remaining notes are on the crystal's structure and ground state.", "Against the structure on which the magnetic orders were first compared, the lowest one's relaxation strains the crystal by up to 2.6% and shifts atoms by up to 0.04 Å."]}, "run_times": {"this_property": ["Our DFT code, r²SCAN single point with density of states, 2 runs (24 atoms, 140 k-points, 728-point k-mesh for the density of states, spin-polarised): 86 s to 2.9 min each on 16 vCPUs (Intel Xeon).", "Of these, the runs added for the analysis of the shells (methods run: r²SCAN) used 46 vCPU-minutes.", "Of these, the runs added for the analysis of the Fermi level (methods run: r²SCAN) used 23 vCPU-minutes.", "A calculation may also rest on runs that weren't added for it."]}}